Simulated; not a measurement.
{"formula": "CuBS2", "space_group": "I-42d", "property": "vacancy", "of": {"defect": "Cu vacancy", "charge": 0}, "method": {"name": "r²SCAN supercell, relaxed in a fixed cell", "program": "dft", "known_error": "In 25 pure metals the vacancy's energy was 0.3 eV from the measured one on average and up to 1.1 eV off, and five vacancies other than O's in compounds with a gap were 0.2 to 1.1 eV too low; no alloy or metallic compound was checked, and of magnetic compounds only two oxides, whose O vacancies were 0.3 and 0.9 eV too high."}, "notes": ["It is in a supercell of 64 atoms that repeats every 10.0 Å.", "In the compound the chemical potential of Cu is at most its element's, and wherever it is lower, the vacancy costs less by as much.", "This functional tends to spread holes that may really be localised, with a distortion and a deep level, and no starting structure was made to localise one.", "Only the neutral defect was calculated, though in a crystal with a gap a charged one may cost less.", "The remaining notes are on the crystal's structure and ground state.", "r²SCAN puts Cu's and Ag's filled d levels too high, so such a compound's gap is typically 0.6 to 1.1 eV too narrow, and can close."], "caution": "Some of these results are doubtful; see the notes after them.", "structure": {"cell": {"a": 4.988, "c": 9.041}, "sites": [["Cu", "4a", 0, 0, 0], ["B", "4b", 0, 0, 0.5], ["S", "8d", 0.303, 0.25, 0.125]], "relaxed_in": "r²SCAN", "starting_structure": "a calculated one from the Materials Project"}, "values": {"formation_energy_with_its_atom_put_in_its_element_eV": 0.42, "the_same_with_no_atom_moved_eV": 0.62, "element_as": "fcc Cu (space group Fm-3m)", "change_of_net_moment_muB": null}, "ground_state": {"method": "r²SCAN", "program": "dft", "energy_above_hull_meV_per_atom": 0, "magnetic_order": "none"}, "notes_on_the_results": {"notes": ["Relaxing moves the nearest atoms: 4 S by 0.07 Å inwards on average.", "It has no moment in this cell, where both spins share an odd number of electrons equally, though a lone vacancy would have at least one unpaired. The crystal's gap in r²SCAN is 1.95 eV, and the vacancy leaves 1.0 holes in the valence band or near it. Electrons or holes crowd the band of so small a cell, and an estimate of that, 0.13 eV, has been taken off the energy. Even so, the vacancy's energy can lie 0.5 eV from a lone one's.", "A learned potential (PET-OMat) gave DFT its first guess, and found no other low minimum by pushing the atoms around this vacancy."]}, "run_times": {"this_property": ["The learned potential PET-OMat, relaxations of a supercell with a vacancy (63 atoms, 1 defect position): 32 s on 16 vCPUs (AMD EPYC).", "r²SCAN relaxation in a fixed cell, 2 runs (9 k-points): 1.8 min (64 atoms, 4 steps) and 1.9 min (63 atoms, 3 steps) on 16 vCPUs (AMD EPYC).", "r²SCAN single point, 3 runs (63 atoms): from 21 s (16 k-points) to 95 s (9 k-points, spin-polarised) on 16 vCPUs, summing to 2.8 min.", "r²SCAN single point, 3 runs: from 2 s (8 atoms, 72 k-points) to 36 s (63 atoms, 9 k-points) on 4 vCPUs (AMD EPYC), summing to 41 s.", "Together these used 1.9 vCPU-hours.", "Its runs, timed or not, include those on the perfect crystal, but not any shared ones behind its element's energy."]}}